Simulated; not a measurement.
{"formula": "Ba2YInTe5", "space_group": "Cmc2_1", "property": "relaxed structure and ground state", "method": {"name": "MS2", "program": "VASP 6.6.1", "in_general": "The crystal is relaxed with density functional theory in VASP, a plane-wave PAW code, using MS2, a meta-GGA functional, with spin. DFT starts from a learned potential's guess (PET-MAD or PET-OMat) where that lies near the starting structure, and from the starting structure too where the guess goes far. A few collinear magnetic orders are tried wherever a moment survives, and the relaxation keeps the starting symmetry unless such an order lowers it. All this is at 0 K, for perfectly ordered crystals, without zero-point energy, spin–orbit coupling, a Hubbard U or long-range dispersion forces. VASP gives the energies, forces and stresses, and our own optimiser moves the atoms and the cell, with the stress corrected for the finite cutoff. In our tests, runs on one structure settled in states up to 0.17 eV per atom apart, and volumes were up to 8% too small.", "caveats": ["Spin–orbit coupling, which is left out, may narrow this gap. In our tests on 257 tellurides, pooled over methods from PBE and r²SCAN to hybrids and G₀W₀, it took 0.2 eV off the gap in the median, and up to 0.6."]}, "values": {"volume_Å3_per_atom": 36.41, "density_g_per_cm3": 5.66, "formation_energy_eV_per_atom": -1.407, "band_gap_eV": 0.96, "least_direct_gap_eV": 0.96, "magnetic_order": "none"}, "structure": {"cell": {"a": 4.554, "b": 20.356, "c": 14.137}, "sites": [["Ba", "4a", 0, 0.1189, 0], ["Ba", "4a", 0, 0.1297, 0.3671], ["Y", "4a", 0, 0.2092, 0.6639], ["In", "4a", 0, 0.4423, 0.2446], ["Te", "4a", 0, 0.051, 0.6267], ["Te", "4a", 0, 0.2912, 0.0198], ["Te", "4a", 0, 0.3101, 0.317], ["Te", "4a", 0, 0.356, 0.6813], ["Te", "4a", 0, 0.4969, 0.9173]], "relaxed_in": "MS2", "starting_structure": "a measured one from the Crystallography Open Database", "before_relaxation": {"space_group": "Cmc2_1", "cell": {"a": 4.514, "b": 20.087, "c": 14.093}, "sites": [["Ba", "4a", 0, 0.119, 0], ["Ba", "4a", 0, 0.1306, 0.3666], ["Y", "4a", 0, 0.2092, 0.6642], ["In", "4a", 0, 0.4444, 0.2483], ["Te", "4a", 0, 0.0492, 0.6314], ["Te", "4a", 0, 0.292, 0.0205], ["Te", "4a", 0, 0.31, 0.3173], ["Te", "4a", 0, 0.3569, 0.6813], ["Te", "4a", 0, 0.4957, 0.9205]]}}, "measured": ["Measured at 153 K: a = 4.514 Å, b = 20.087 Å and c = 14.093 Å (Yin et al., Inorganic Chemistry, 2012; COD 4330894). The relaxed volume is 2.6% larger. In the measured cell, the relaxed fractional coordinates put every atom within 0.06 Å of its measured place."], "notes_on_the_results": {"notes": ["Relaxed Ba₂YInTe₅: space group Cmc2_1, 18 atoms in the primitive cell, 36.41 Å³ per atom, 5.66 g/cm³", "Neighbours: Ba1 and Ba2 have 8 Te at 3.47 to 4.00 Å. Y has 6 Te at 3.00 to 3.26 Å [YTe₆ octahedron, angles 84 to 96°]. In has 4 Te (1 at 2.74, 2 at 2.83 and 1 at 2.88 Å) [InTe₄, with angles of 96, 105, 107 and 120°]. Te1 has 2 In at 2.83 Å (107° apart), 1 Y at 3.26 Å and 2 Ba at 3.89 and 4.00 Å. Te2 has 2 Y at 3.06 Å (96° apart) and 3 Ba (1 at 3.52 and 2 at 3.53 Å). Te3 has 1 In at 2.88 Å, 2 Y at 3.17 Å and 3 Ba at 3.74 Å. Te4 has 1 Y at 3.00 Å and 4 Ba (2 at 3.47 and 2 at 3.49 Å). Te5 has 1 In at 2.74 Å and 4 Ba (2 at 3.51 and 2 at 3.57 Å). The shortest Y–In distance is 4.00 Å.", "Formation energy: −1.407 eV per atom, from bcc Ba (space group Im-3m), hcp Y (space group P6_3/mmc, ferromagnetic in MS2, unlike the real metal), tetragonal In (space group I4/mmm) and trigonal Te (space group P3_121).", "Magnetism: no moments survive from a start with parallel spins.", "Band gap (MS2): 0.96 eV, direct, at Γ. Spin–orbit coupling, which is left out, may narrow this gap. In our tests on 257 tellurides, pooled over methods from PBE and r²SCAN to hybrids and G₀W₀, it took 0.2 eV off the gap in the median, and up to 0.6."]}, "run_times": {"this_calculation": ["VASP, MS2 single point (18 atoms, 10 k-points, spin-polarised, light settings): 14 min on 4 vCPUs (AMD EPYC).", "VASP, MS2 single point (18 atoms, 80 k-points): 6.5 min on 16 vCPUs (AMD EPYC).", "The learned potential PET-OMat, finite-difference Hessian to precondition DFT's relaxation, 2 runs (18 atoms): 13 to 17 s each on 4 vCPUs (AMD EPYC).", "VASP, MS2 relaxation, 2 runs (18 atoms): 13 min (20 k-points, 5 steps) and 17 min (40 k-points, 3 steps) on 16 vCPUs (AMD EPYC).", "VASP, MS2 single point with band energies (18 atoms, 40 k-points, bands at 82 k-points): 33 min on 16 vCPUs (AMD EPYC).", "Together these used 20 vCPU-hours."]}}